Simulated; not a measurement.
{"title": "Selective deposition: binding and first reactions of RuCpEt(CO)₂ [dicarbonyl(cyclopentadienyl)(ethyl)ruthenium] on amorphous Al₂O₃ with 7.2 OH per nm²", "notation": "A star marks what is bound to the surface. Cp is cyclopentadienyl, Et is ethyl and CO is carbonyl.", "series": [{"series": "Selective deposition: RuCpEt(CO)₂ [dicarbonyl(cyclopentadienyl)(ethyl)ruthenium] on each surface", "what_changes": "the surface"}, {"series": "Selective deposition: each precursor on amorphous Al₂O₃ with 7.2 OH per nm²", "what_changes": "the precursor"}], "method": {"slab": "The slab was cut from a glass that the learned potential PET-MAD-S 1.6 quenched from the melt, and that r²SCAN+rVV10 relaxed to zero stress. Its lower part is held, and carries three split water molecules. That potential placed the water, and annealed the slab, and r²SCAN+rVV10 then chose among several forms. For this record DFT relaxed all but the 52 held atoms of the slab's 111 (Al₃₆H₁₄O₆₁), in a periodic cell of 10.36 by 10.70 Å at 90° (1.11 nm²) that is 32.5 Å high.", "dft": "Plane-wave PAW DFT, with a cutoff of 540 eV (around which the plane waves fade out), the Γ point alone, Gaussian smearing of 0.01 eV and a dipole correction. Each gas is one molecule in a box, at the same cutoff. Structures were converged on r²SCAN+rVV10's own forces, to 0.03 eV/Å unless a doubt says otherwise, by our optimiser, in which a learned potential only chooses the next point. Each energy is then a single point with a search for lower electronic states, magnetic ones included. The values in HSE06-D3(BJ), optB88-vdW, rev-vdW-DF2 and ωB97M-V are such single points on r²SCAN+rVV10's structures, and not those methods' own minima or saddles.", "search_for_poses": "Poses of the whole molecule were proposed by the learned potential PET-MAD-S 1.6.0 and another learned potential, from 240 starts and by brief heating. DFT relaxed 6 of the lowest. The bound state is the lowest that stayed whole, of those and of the reactions' own starts, and a lower one may exist.", "search_for_reactions": "The sorts of reaction were chosen by rule, from the molecule's groups and the face's sites. Each was searched with the potential PET-MAD (PET-MAD-S 1.6, learned from r²SCAN without spin), with D3(BJ) added, from many docked starts at a few sites of each kind and from the lowest poses, by climbing from half-made bonds and by driving them. A second search with a learned potential proposed further paths. DFT followed the likeliest paths of the likeliest sorts, going by their tops and by how firmly their products are held. A product is its own path's, and a lower one may lie at another site. A saddle has a negative curvature in DFT, and was followed down on both sides. No barrier was searched for between the gas, the bound state and a path's own start. A lower path, or another reaction altogether, may exist.", "warnings": "The optimiser's points go through the program's interface for dynamics, which can warn of a trajectory's energy whenever the search jumps to an unrelated structure. A real change of electronic state at a given structure shows against its single point, and is then listed as a doubt.", "states": "All of these are r²SCAN+rVV10's, unless a key names another method. An atom's number is its place in the cell, and a bonded neighbour is any atom within about 1.3 times the sum of the covalent radii, which at a saddle can be a mere contact. Energies count from the surface before the step, with any arriving gas far away. An imaginary wavenumber is from DFT's curvature along a direction that the optimiser's model gave, so its size is a lower limit. A slab's gap and edges are those of the whole thin slab at its k-points, surface states and underside included, so they aren't the material's own. Where a molecule has no bound empty level, its LUMO is a state of its box. The dipole is the whole cell's, and is positive where its positive end is on top. Lists of vibrations hold the other atoms still, and so can give a smaller imaginary one. Positions are those of the molecule and the atoms that hold it, with the vacuum along +z."}, "known_errors": ["This method's transition states missed our check against measurements: r²SCAN+rVV10 put 18 of 19, mostly of small molecules on silicon and metals, lower against the gas than experiments do, and was off by 0.38 eV on average (76% of their mean size, or 3.7 decades in a rate at 250 °C), and rev-vdW-DF2 by 0.30 eV (59%). A second check judged r²SCAN+rVV10's mean errors by pass marks that we fixed beforehand. Its measurements are mostly of small molecules, and its desorptions mostly of weakly bound ones, near 200 K. The 55 free-energy barriers to desorption from metals were 22% off, mostly too high, which passes, but is no better than guessing one value for all (rev-vdW-DF2 was 30% off, mostly too low, and misses). Without Au and Ag r²SCAN+rVV10's error is 32%, which would miss. The 31 on bare oxides and graphite were 18% off, which passes (rev-vdW-DF2 was 29% off, and misses). The 20 prefactors of desorption were 1.5 decades off, mostly too high, which only just passes, but is no better than guessing one value for all. The 16 free-energy barriers to a first reaction on metals were 26% off, mostly too low, which misses (rev-vdW-DF2 was 26% off, mostly too low, and misses). The 14 free-energy barriers to a layer's decomposition on metals were 51% off, mostly too high, which misses, and is no better than guessing one value for all (rev-vdW-DF2 was 50% off, and misses). The worst was four times too high, in a perfect layer that left its fragments no free site, and 3 more layers gave no value. The 10 chances that a precursor reacts at a collision were 4.2 decades off, too high in 8, which misses, and is no better than guessing one value for all (rev-vdW-DF2 was 4.0 decades off, too high in 8, and misses). About half of those references are our estimates from the dose that saturates a face, whereas the calculation is for its best site. The 12 chances that H₂ or CH₄ reacts at a collision with a metal were 1.6 decades off, too high in 12, which passes (rev-vdW-DF2 was 1.0 decades off, too high in 10, and passes). The 43 full layers' densities were 27% off, which misses. On metals the outcome was right for 42 of 43 molecules that react on heating, and 18 of 27 that leave whole, which misses. Another 5 of its slowest cases hadn't ended. No rate was checked for a precursor of Mo, Ru or Hf, on a native oxide, or for any precursor on a layer.", "In r²SCAN+rVV10, 39 bound states moved by 0.02 eV on average (1% of the binding), and by 0.2 eV at most. The tops of 34 fastest reactions moved by 0.11 eV (11% of the barrier): four were lower by 0.1 to 0.5 eV, and three were higher, the worst by 0.8 and 1.2 eV. Once a slower reaction's top fell by 0.5 eV, which made it the fastest. Both searches share their potentials and their rules for sites, so they can miss the same path.", "Outside the rates, energies are electronic ones, extrapolated to no smearing, with no zero-point, thermal or entropy terms and no spin–orbit coupling. They hold for this slab and coverage, and the slab's size wasn't varied for this case.", "The face is one ideal slab, without steps, defects or impurities other than any that its description names, and it carries one such molecule in each cell.", "These are calculated steps on ideal slabs, and no forecast of whether or where a film grows, even where the methods agree. A rule that we built on such steps called 22 of 50 published cases of selective deposition rightly (44%), where always saying “no selectivity” gets 25.", "The Al₂O₃ slab isn't in its lowest form. The values here count from the slab as it was prepared, unless they say otherwise."], "doubts": ["This is one patch of 1.1 nm² of one glass, whose sites differ from each other and from other patches'.", "Some of these results are doubtful; see the notes after them."], "binding": {"value": {"quantity": "adsorption energy, which is negative where it binds. With its sign turned it's the barrier to desorption, if none lies in the way of adsorption", "eV": {"r²SCAN+rVV10": -0.99, "HSE06-D3(BJ)": -1.04, "optB88-vdW": -1.05, "rev-vdW-DF2": -0.82, "ωB97M-V": -1.0}, "agreement": "The slab's 5 methods with dispersion agree on the sign, and span 0.23 eV, or 23% of r²SCAN+rVV10's value."}, "relaxed_poses_above_the_lowest_in_r²SCAN+rVV10_eV": "0.00, 0.01, 0.02, 0.02, 0.04, 0.04. These are the relaxations' own energies, before any search for a lower magnetic state.", "held_by": "1 bond between its O and the face's Al", "shortest_distances_Å": {"its O to the face's Al": 2.22}, "states": {"the surface alone": {"bonded_neighbours_Å": {"Al89": "O90 1.82, O81 1.85, O71 1.85, O56 1.88, O78 1.93", "H101": "O100 0.96"}, "bader_charges_e": {"Al89": 2.59, "H101": 0.61}, "gap_eV": {"r²SCAN+rVV10": 4.59, "HSE06-D3(BJ)": 5.68}, "band_edges_from_the_vacuum_eV": {"r²SCAN+rVV10": {"highest_filled": -6.72, "lowest_empty": -2.14}, "HSE06-D3(BJ)": {"highest_filled": -7.6, "lowest_empty": -1.92}}, "dipole_e_Å": -0.24}, "the free molecule": {"bonded_neighbours_Å": {"Ru112": "8 C at 1.85 to 2.30", "O131": "C130 1.15"}, "bader_charges_e": {"Ru112": 0.85, "O131": -1.2}, "homo_lumo_gap_eV": {"r²SCAN+rVV10": 4.11, "HSE06-D3(BJ)": 5.02}}, "the bound molecule": {"bonded_neighbours_Å": {"Al89": "O90 1.80, O71 1.86, O81 1.89, O78 1.94, O56 1.99, O131 2.22", "H101": "O100 0.96", "Ru112": "8 C at 1.83 to 2.29", "O131": "C130 1.16, Al89 2.22"}, "bader_charges_e": {"Al89": 2.6, "H101": 0.59, "Ru112": 0.84, "O131": -1.27, "sum over the atoms from the gas": 0.01}, "gap_eV": {"r²SCAN+rVV10": 4.07, "HSE06-D3(BJ)": 4.98}, "dipole_e_Å": 0.34}}, "vibrations": {"method": "r²SCAN+rVV10, harmonic, with imaginary wavenumbers written as negative", "moving_atoms": "C9H12O5Ru", "zero_point_energy_less_the_reactants_eV": 0.04, "wavenumbers_per_cm": [3894, 3241, 3231, 3220, 3206, 3108, 3095, 3069, 3057, 3025, 2987, 2446, 2053, 1936, 1489, 1484, 1475, 1461, 1449, 1396, 1396, 1376, 1372, 1295, 1262, 1199, 1129, 1102, 1076, 1040, 1030, 1022, 1021, 1006, 976, 956, 928, 888, 856, 842, 839, 831, 729, 719, 713, 663, 637, 618, 616, 598, 592, 563, 532, 509, 508, 491, 478, 439, 396, 364, 333, 318, 290, 264, 259, 229, 194, 193, 165, 155, 148, 120, 110, 88, 75, 70, 61, 51, 34, 26, 20]}, "positions_Å": "O56 8.62 5.93 13.54; O71 8.91 6.79 15.95; O78 6.50 7.14 14.84; O81 6.03 4.70 14.90; Al89 7.64 5.63 15.24; O90 8.66 4.15 15.38; O100 7.62 1.62 16.27; H101 6.98 1.95 16.90; Ru112 5.95 3.19 19.04; C113 7.57 3.06 20.63; C114 7.93 2.17 19.57; C115 6.93 1.17 19.50; C116 5.95 1.43 20.50; C117 6.36 2.59 21.21; H118 8.13 3.93 20.95; H119 8.79 2.26 18.92; H120 6.92 0.33 18.81; H121 5.07 0.84 20.71; H122 5.82 3.06 22.02; C123 5.17 5.78 20.55; C124 4.52 4.61 19.84; H125 4.40 6.44 20.99; H126 5.76 6.40 19.88; H127 5.83 5.47 21.36; H128 3.88 4.97 19.03; H129 3.90 4.03 20.51; C130 6.52 4.55 17.95; O131 6.90 5.45 17.32; C132 4.58 2.67 17.89; O133 3.70 2.30 17.24"}, "reactions": [{"sort": "exchange of its C₅H₅ with the face's O–H", "equation": "O–H* + RuCpEt(CO)₂ → O–RuEt(CO)₂* + CpH", "reacting_bonds": {"where_the_path's_search_began": "at an OH bonded to two Al, with that group's own hydrogen, from a start that also touches an OH bonded to one Al", "bonds_to_form": ["H111–C114", "Ru112–O85"], "bonds_to_break": ["O85–H111"], "pairs_that_the_search_drew_together": ["Ru112–O109"], "bonds_free_to_break_or_stay": ["Ru112–C113", "Ru112–C114", "Ru112–C115", "Ru112–C116", "Ru112–C117"]}, "outcome": "One saddle was found on the path.", "values": [{"quantity": "barrier, from the bound molecule to the highest saddle", "eV": {"r²SCAN+rVV10": 1.28, "HSE06-D3(BJ)": 1.42, "optB88-vdW": 1.16, "rev-vdW-DF2": 1.33, "ωB97M-V": 1.64}, "agreement": "The slab's 5 methods with dispersion span 0.48 eV, or 38% of r²SCAN+rVV10's value."}, {"quantity": "energy of the highest saddle, from the reactants apart", "eV": {"r²SCAN+rVV10": 0.29, "HSE06-D3(BJ)": 0.38, "optB88-vdW": 0.11, "rev-vdW-DF2": 0.51, "ωB97M-V": 0.65}, "agreement": "The slab's 5 methods with dispersion agree on the sign, and span 0.54 eV, or 186% of r²SCAN+rVV10's value."}, {"quantity": "reaction energy with all the products on the surface, from the reactants apart", "eV": {"r²SCAN+rVV10": -0.44, "HSE06-D3(BJ)": -0.24, "optB88-vdW": -0.58, "rev-vdW-DF2": -0.13, "ωB97M-V": -0.34}, "agreement": "The slab's 5 methods with dispersion agree on the sign, and span 0.45 eV, or 102% of r²SCAN+rVV10's value."}, {"quantity": "reaction energy with the by-product in the gas, from the reactants apart", "eV": {"r²SCAN+rVV10": -0.25, "HSE06-D3(BJ)": -0.18, "optB88-vdW": -0.43, "rev-vdW-DF2": -0.13, "ωB97M-V": -0.08}, "agreement": "The slab's 5 methods with dispersion agree on the sign, and span 0.35 eV, or 140% of r²SCAN+rVV10's value."}, {"quantity": "desorption energy of the by-product, which includes the surface's relaxation afterwards, with no barrier searched for", "eV": {"r²SCAN+rVV10": 0.18, "HSE06-D3(BJ)": 0.05, "optB88-vdW": 0.15, "rev-vdW-DF2": 0.0, "ωB97M-V": 0.25}, "agreement": "The slab's 5 methods with dispersion span 0.25 eV, or 139% of r²SCAN+rVV10's value."}], "notes": ["HSE06-D3(BJ)'s values are less sure, since the program warned of the path's start, the saddle and the surface after the step (dispersion reference change)."], "states": [{"state": "the path's start", "is": "a minimum", "energy_eV": -0.12, "lengths_Å": {"H111–C114": 2.08, "Ru112–O85": 3.36, "O85–H111": 0.98, "Ru112–O109": 2.14, "Ru112–C113": 3.61, "Ru112–C114": 3.49, "Ru112–C115": 2.74, "Ru112–C116": 2.32, "Ru112–C117": 3.0}, "bonded_neighbours_Å": {"O85": "H111 0.98, Al73 1.91, Al83 1.94", "O109": "H110 0.96, Al73 1.84, Ru112 2.14", "H111": "O85 0.98", "Ru112": "C132 1.82, C130 1.85, C124 2.11, C116 2.32, O109 2.14", "C113": "H118 1.08, C117 1.39, C114 1.42", "C114": "H119 1.08, C115 1.40, C113 1.42", "C115": "H120 1.08, C114 1.40, C116 1.44", "C116": "H121 1.08, C117 1.43, C115 1.44, Ru112 2.32", "C117": "H122 1.08, C113 1.39, C116 1.43"}, "bader_charges_e": {"O85": -1.51, "O109": -1.35, "H111": 0.59, "Ru112": 0.95, "C113": -0.07, "C114": -0.09, "C115": -0.14, "C116": -0.17, "C117": -0.05, "sum over the atoms from the gas": -0.06}, "gap_eV": {"r²SCAN+rVV10": 2.49, "HSE06-D3(BJ)": 3.2}, "dipole_e_Å": -0.32}, {"state": "the saddle", "is": "a saddle", "energy_eV": 0.29, "lengths_Å": {"H111–C114": 1.37, "Ru112–O85": 2.98, "O85–H111": 1.26, "Ru112–O109": 2.1, "Ru112–C113": 3.65, "Ru112–C114": 3.23, "Ru112–C115": 2.53, "Ru112–C116": 2.55, "Ru112–C117": 3.3}, "angles_deg": {"O85–H111–C114": 177, "Ru112–C114–H111": 60, "H111–O85–Ru112": 71, "C113–Ru112–O85": 60, "C114–Ru112–O85": 50, "C115–Ru112–O85": 72, "C116–Ru112–O85": 94, "C117–Ru112–O85": 81}, "imaginary_wavenumber_per_cm": 1040, "bonded_neighbours_Å": {"O85": "H111 1.26, Al83 1.80, Al73 1.84", "O109": "H110 0.96, Al73 1.89, Ru112 2.10", "H111": "O85 1.26, C114 1.37", "Ru112": "C132 1.83, C130 1.84, C124 2.12, C115 2.53, O109 2.10", "C113": "H118 1.08, C117 1.38, C114 1.44", "C114": "H119 1.09, H111 1.37, C113 1.44, C115 1.44", "C115": "H120 1.08, C116 1.40, C114 1.44, Ru112 2.53", "C116": "H121 1.08, C115 1.40, C117 1.43", "C117": "H122 1.08, C113 1.38, C116 1.43"}, "bader_charges_e": {"O85": -1.55, "O109": -1.31, "H111": 0.44, "Ru112": 0.99, "C113": -0.08, "C114": -0.19, "C115": -0.13, "C116": -0.11, "C117": -0.04}, "gap_eV": {"r²SCAN+rVV10": 2.74, "HSE06-D3(BJ)": 3.55}, "dipole_e_Å": 0.09, "other_bonds_since_the_reactants": "O74–Al83 parted"}, {"state": "the path's end", "is": "a minimum", "energy_eV": -0.44, "lengths_Å": {"H111–C114": 1.09, "Ru112–O85": 2.36, "O85–H111": 2.46, "Ru112–O109": 2.07, "Ru112–C113": 3.64, "Ru112–C114": 3.31, "Ru112–C115": 2.48, "Ru112–C116": 2.54, "Ru112–C117": 3.29}, "bonded_neighbours_Å": {"O85": "Al83 1.76, Al73 1.80, Ru112 2.36", "O109": "H110 0.96, Al73 1.91, Ru112 2.07", "H111": "C114 1.09", "Ru112": "C132 1.82, C130 1.84, C124 2.17, C115 2.48, C116 2.54, O109 2.07, O85 2.36", "C113": "H118 1.08, C117 1.35, C114 1.49", "C114": "H111 1.09, H119 1.11, C115 1.49, C113 1.49", "C115": "H120 1.08, C116 1.37, C114 1.49, Ru112 2.48", "C116": "H121 1.08, C115 1.37, C117 1.46, Ru112 2.54", "C117": "H122 1.08, C113 1.35, C116 1.46"}, "bader_charges_e": {"O85": -1.6, "O109": -1.29, "H111": 0.05, "Ru112": 1.08, "C113": -0.06, "C114": -0.01, "C115": -0.11, "C116": -0.08, "C117": -0.03}, "gap_eV": {"r²SCAN+rVV10": 3.71, "HSE06-D3(BJ)": 4.67}, "dipole_e_Å": 0.2, "other_bonds_since_the_reactants": "O74–Al83 parted"}, {"state": "the surface after the step", "is": "a minimum", "lengths_Å": {"Ru112–O85": 2.12, "Ru112–O109": 2.05}, "bonded_neighbours_Å": {"O85": "Al83 1.78, Al73 1.85, Ru112 2.12", "O109": "H110 0.96, Al73 1.87, Ru112 2.05", "Ru112": "C132 1.83, C130 1.84, C124 2.09, O109 2.05, O85 2.12"}, "bader_charges_e": {"O85": -1.57, "O109": -1.32, "Ru112": 1.06}, "gap_eV": {"r²SCAN+rVV10": 3.37, "HSE06-D3(BJ)": 4.48}, "band_edges_from_the_vacuum_eV": {"r²SCAN+rVV10": {"highest_filled": -6.33, "lowest_empty": -2.96}, "HSE06-D3(BJ)": {"highest_filled": -7.02, "lowest_empty": -2.54}}, "dipole_e_Å": -0.18, "other_bonds_since_the_reactants": "O74–Al83 parted"}, {"state": "the leaving gas", "is": "a molecule of C₅H₆", "lengths_Å": {"H111–C114": 1.1}, "bonded_neighbours_Å": {"H111": "C114 1.10", "C113": "H118 1.08, C117 1.35, C114 1.50", "C114": "H119 1.10, H111 1.10, C113 1.50, C115 1.50", "C115": "H120 1.08, C116 1.35, C114 1.50", "C116": "H121 1.08, C115 1.35, C117 1.46", "C117": "H122 1.08, C113 1.35, C116 1.46"}, "bader_charges_e": {"H111": 0.03, "C113": -0.05, "C114": 0.02, "C115": -0.05, "C116": -0.04, "C117": -0.04}, "homo_lumo_gap_eV": {"r²SCAN+rVV10": 4.15, "HSE06-D3(BJ)": 5.0}}], "vibrations_at_its_top": {"method": "r²SCAN+rVV10, harmonic, with imaginary wavenumbers written as negative", "moving_atoms": "C9H12O4Ru", "zero_point_energy_less_the_reactants_eV": -0.1, "wavenumbers_per_cm": [3829, 3223, 3207, 3193, 3185, 3117, 3106, 3084, 3056, 3042, 2996, 2050, 1972, 1508, 1501, 1485, 1481, 1452, 1410, 1383, 1371, 1335, 1278, 1257, 1222, 1180, 1131, 1086, 1079, 1041, 1026, 1013, 974, 969, 955, 954, 912, 878, 849, 839, 799, 777, 746, 675, 671, 662, 618, 602, 567, 554, 538, 523, 513, 500, 496, 468, 381, 316, 275, 262, 259, 254, 222, 215, 172, 152, 128, 112, 109, 99, 87, 82, 70, 55, 51, 36, 28, -1046]}, "positions_Å": {"the saddle": "Al73 2.82 8.32 14.96; Al83 5.02 10.82 14.27; O85 3.70 9.93 15.12; O109 2.93 8.26 16.85; H110 2.68 7.41 17.21; H111 3.06 10.64 15.93; Ru112 4.48 9.21 17.90; C113 1.23 10.74 17.23; C114 2.41 11.45 16.83; C115 3.28 11.44 17.98; C116 2.68 10.67 18.98; C117 1.40 10.24 18.50; H118 0.37 10.57 16.59; H119 2.37 12.35 16.20; H120 4.13 12.11 18.11; H121 3.03 10.57 19.99; H122 0.71 9.60 19.04; C123 3.22 7.11 19.65; C124 4.29 8.17 19.74; H125 3.12 6.61 20.62; H126 3.48 6.33 18.93; H127 2.25 7.52 19.40; H128 5.25 7.73 20.02; H129 4.05 8.92 20.50; C130 5.65 7.84 17.58; O131 6.36 6.93 17.58; C132 5.83 10.19 18.64; O133 6.70 10.83 19.07", "the surface after the step": "Al73 2.82 8.31 14.93; Al83 5.01 10.81 14.27; O85 3.70 9.93 15.09; O109 3.08 8.33 16.78; H110 2.78 7.65 17.39; Ru112 3.81 10.20 17.19; C123 0.97 10.46 18.26; C124 1.93 11.11 17.29; H125 0.02 10.99 18.19; H126 1.31 10.56 19.30; H127 0.82 9.40 18.07; H128 2.01 12.17 17.49; H129 1.61 10.99 16.25; C130 3.95 10.06 19.02; O131 4.06 9.96 20.16; C132 4.56 11.85 17.39; O133 5.01 12.89 17.62"}}, {"sort": "exchange of its Et with the face's O–H", "equation": "O–H* + RuCpEt(CO)₂ → O–Ru(C₅H₅)(CO)₂* + C₂H₆", "reacting_bonds": {"where_the_path's_search_began": "at an OH bonded to two Al, with that group's own hydrogen", "bonds_to_form": ["H101–C124", "Ru112–O100"], "bonds_to_break": ["O100–H101", "Ru112–C124"]}, "outcome": "Two saddles were found on the path.", "doubts": ["Some of these results are doubtful; see the notes after them."], "values": [{"quantity": "barrier, from the bound molecule to the highest saddle", "eV": {"r²SCAN+rVV10": 1.78, "HSE06-D3(BJ)": 1.83, "optB88-vdW": 1.64, "rev-vdW-DF2": 1.7, "ωB97M-V": 1.71}, "agreement": "The slab's 5 methods with dispersion span 0.19 eV, or 11% of r²SCAN+rVV10's value."}, {"quantity": "energy of the highest saddle, from the reactants apart", "eV": {"r²SCAN+rVV10": 0.8, "HSE06-D3(BJ)": 0.79, "optB88-vdW": 0.59, "rev-vdW-DF2": 0.87, "ωB97M-V": 0.72}, "agreement": "The slab's 5 methods with dispersion agree on the sign, and span 0.28 eV, or 35% of r²SCAN+rVV10's value."}, {"quantity": "reaction energy with all the products on the surface, from the reactants apart", "eV": {"r²SCAN+rVV10": -1.0, "HSE06-D3(BJ)": -1.07, "optB88-vdW": -1.18, "rev-vdW-DF2": -0.79, "ωB97M-V": -1.17}, "agreement": "The slab's 5 methods with dispersion agree on the sign, and span 0.39 eV, or 39% of r²SCAN+rVV10's value."}, {"quantity": "reaction energy with the by-product in the gas, from the reactants apart", "eV": {"r²SCAN+rVV10": -0.82, "HSE06-D3(BJ)": -0.84, "optB88-vdW": -0.92, "rev-vdW-DF2": -0.67, "ωB97M-V": -0.94}, "agreement": "The slab's 5 methods with dispersion agree on the sign, and span 0.27 eV, or 33% of r²SCAN+rVV10's value."}, {"quantity": "desorption energy of the by-product, which includes the surface's relaxation afterwards, with no barrier searched for", "eV": {"r²SCAN+rVV10": 0.18, "HSE06-D3(BJ)": 0.23, "optB88-vdW": 0.26, "rev-vdW-DF2": 0.12, "ωB97M-V": 0.23}, "agreement": "The slab's 5 methods with dispersion agree on the sign, and span 0.14 eV, or 78% of r²SCAN+rVV10's value."}], "notes": ["Where two minima follow each other on the path, the saddle between them wasn't located. They can differ in conformation or in bonding."], "states": [{"state": "saddle 2", "is": "a saddle", "energy_eV": 0.8, "lengths_Å": {"H101–C124": 1.12, "Ru112–O100": 2.86, "O100–H101": 2.64, "Ru112–C124": 3.0}, "angles_deg": {"O100–H101–C124": 130, "Ru112–C124–H101": 32, "H101–O100–Ru112": 46, "C124–Ru112–O100": 73}, "imaginary_wavenumber_per_cm": 83, "bonded_neighbours_Å": {"O100": "Al84 1.77, Al75 1.79", "H101": "C124 1.12", "Ru112": "C130 1.85, C132 1.89, C114 2.17, C113 2.18, C117 2.25, C115 2.30, C116 2.31", "C124": "H129 1.09, H128 1.09, H101 1.12, C123 1.52"}, "bader_charges_e": {"O100": -1.63, "H101": -0.07, "Ru112": 0.94, "C124": 0.03}, "gap_eV": {"r²SCAN+rVV10": 1.77, "HSE06-D3(BJ)": 2.79}, "dipole_e_Å": 0.78}, {"state": "the path's end", "is": "a minimum", "energy_eV": -1.0, "lengths_Å": {"H101–C124": 1.09, "Ru112–O100": 2.1, "O100–H101": 4.45, "Ru112–C124": 4.64}, "bonded_neighbours_Å": {"O100": "Al84 1.79, Al75 1.82, Ru112 2.10", "H101": "C124 1.09", "Ru112": "C132 1.86, C130 1.87, C114 2.19, C113 2.20, C115 2.27, C117 2.31, C116 2.33, O100 2.10", "C124": "H128 1.09, H101 1.09, H129 1.09, C123 1.52"}, "bader_charges_e": {"O100": -1.53, "H101": -0.05, "Ru112": 1.03, "C124": 0.04}, "gap_eV": {"r²SCAN+rVV10": 3.21, "HSE06-D3(BJ)": 4.35}, "dipole_e_Å": 0.27}, {"state": "the surface after the step", "is": "a minimum", "lengths_Å": {"Ru112–O100": 2.07}, "bonded_neighbours_Å": {"O100": "Al84 1.78, Al75 1.82, Ru112 2.07", "Ru112": "C130 1.86, C132 1.88, C114 2.21, C113 2.21, C117 2.27, C115 2.28, C116 2.30, O100 2.07"}, "bader_charges_e": {"O100": -1.51, "Ru112": 1.04}, "gap_eV": {"r²SCAN+rVV10": 3.25, "HSE06-D3(BJ)": 4.43}, "band_edges_from_the_vacuum_eV": {"r²SCAN+rVV10": {"highest_filled": -5.45, "lowest_empty": -2.2}, "HSE06-D3(BJ)": {"highest_filled": -6.07, "lowest_empty": -1.64}}, "dipole_e_Å": 0.25}], "notes_on_the_results": {"doubts": ["At saddle 2 none of the step's own bonds is clearly forming or breaking: each is either well beyond a bond's length or little changed by the unstable mode, in which H129 moves most. So it's either a very loose saddle or that of another motion on the way, such as a group's turning. Values that rest on it are this path's, and a better path may lie lower."]}}, {"sort": "loss of its CO to the gas", "equation": "RuCpEt(CO)₂ → Ru(C₅H₅)Et(CO)* + CO", "reacting_bonds": {"where_the_path's_search_began": "at an OH bonded to one Al", "bonds_to_form": ["Ru112–O106"], "bonds_to_break": ["Ru112–C130"]}, "outcome": "One saddle was found on the path. The product has a lower form, which a learned potential found and DFT relaxed, and the way to it wasn't calculated.", "values": [{"quantity": "barrier, from the bound molecule to the highest saddle", "eV": {"r²SCAN+rVV10": 2.21, "HSE06-D3(BJ)": 2.19, "optB88-vdW": 2.01, "rev-vdW-DF2": 2.12, "ωB97M-V": 2.02}, "agreement": "The slab's 5 methods with dispersion span 0.20 eV, or 9% of r²SCAN+rVV10's value."}, {"quantity": "energy of the highest saddle, from the reactants apart", "eV": {"r²SCAN+rVV10": 1.22, "HSE06-D3(BJ)": 1.15, "optB88-vdW": 0.96, "rev-vdW-DF2": 1.3, "ωB97M-V": 1.02}, "agreement": "The slab's 5 methods with dispersion agree on the sign, and span 0.34 eV, or 28% of r²SCAN+rVV10's value."}, {"quantity": "reaction energy with all the products on the surface, from the reactants apart", "eV": {"r²SCAN+rVV10": 0.53, "HSE06-D3(BJ)": 0.39, "optB88-vdW": 0.33, "rev-vdW-DF2": 0.68, "ωB97M-V": 0.2}, "agreement": "The slab's 5 methods with dispersion agree on the sign, and span 0.48 eV, or 91% of r²SCAN+rVV10's value."}, {"quantity": "reaction energy with the by-product in the gas, from the reactants apart", "eV": {"r²SCAN+rVV10": 0.85, "HSE06-D3(BJ)": 0.72, "optB88-vdW": 0.7, "rev-vdW-DF2": 0.96, "ωB97M-V": 0.5}, "agreement": "The slab's 5 methods with dispersion agree on the sign, and span 0.46 eV, or 54% of r²SCAN+rVV10's value."}, {"quantity": "the same, with the product in its settled form", "eV": {"r²SCAN+rVV10": 0.73, "HSE06-D3(BJ)": 0.6, "optB88-vdW": 0.62, "rev-vdW-DF2": 0.9, "ωB97M-V": 0.36}, "agreement": "The slab's 5 methods with dispersion agree on the sign, and span 0.54 eV, or 74% of r²SCAN+rVV10's value."}, {"quantity": "desorption energy of the by-product, which includes the surface's relaxation afterwards, with no barrier searched for", "eV": {"r²SCAN+rVV10": 0.32, "HSE06-D3(BJ)": 0.33, "optB88-vdW": 0.37, "rev-vdW-DF2": 0.28, "ωB97M-V": 0.31}, "agreement": "The slab's 5 methods with dispersion agree on the sign, and span 0.09 eV, or 28% of r²SCAN+rVV10's value."}], "states": [{"state": "the saddle", "is": "a saddle", "energy_eV": 1.22, "lengths_Å": {"Ru112–O106": 2.71, "Ru112–C130": 2.62}, "angles_deg": {"C130–Ru112–O106": 64}, "imaginary_wavenumber_per_cm": 131, "bonded_neighbours_Å": {"O106": "H107 0.96, Al75 1.74", "Ru112": "C132 1.82, C124 2.12, C113 2.14, C117 2.15, C114 2.31, C116 2.36, C115 2.40", "C130": "O131 1.14"}, "bader_charges_e": {"O106": -1.41, "Ru112": 0.83, "C130": 1.09}, "gap_eV": {"r²SCAN+rVV10": 2.27, "HSE06-D3(BJ)": 3.26}, "dipole_e_Å": -0.29}, {"state": "the path's end", "is": "a minimum", "energy_eV": 0.53, "lengths_Å": {"Ru112–O106": 2.18, "Ru112–C130": 4.06}, "bonded_neighbours_Å": {"O106": "H107 0.97, Al75 1.75, Ru112 2.18", "Ru112": "C132 1.78, C124 2.12, C113 2.16, C117 2.17, C114 2.30, C116 2.35, C115 2.38, O106 2.18", "C130": "O131 1.13"}, "bader_charges_e": {"O106": -1.39, "Ru112": 0.89, "C130": 1.21}, "gap_eV": {"r²SCAN+rVV10": 2.28, "HSE06-D3(BJ)": 3.09}, "dipole_e_Å": -0.35}, {"state": "the surface after the step", "is": "a minimum", "lengths_Å": {"Ru112–O106": 2.19}, "bonded_neighbours_Å": {"O106": "H107 0.96, Al75 1.76, Ru112 2.19", "Ru112": "C132 1.79, C124 2.12, C113 2.16, C117 2.17, C114 2.29, C116 2.34, C115 2.37, O106 2.19"}, "bader_charges_e": {"O106": -1.36, "Ru112": 0.89}, "gap_eV": {"r²SCAN+rVV10": 2.31, "HSE06-D3(BJ)": 3.12}, "band_edges_from_the_vacuum_eV": {"r²SCAN+rVV10": {"highest_filled": -4.62, "lowest_empty": -2.31}, "HSE06-D3(BJ)": {"highest_filled": -5.25, "lowest_empty": -2.14}}, "dipole_e_Å": -0.35}, {"state": "the settled product", "bonded_neighbours_Å": {"O106": "H107 0.96, Al75 1.78, Ru112 2.18", "Ru112": "C132 1.79, C124 2.13, C113 2.16, C117 2.17, C114 2.30, C116 2.33, C115 2.37, O106 2.18"}, "bader_charges_e": {"O106": -1.35, "Ru112": 0.89}, "gap_eV": {"r²SCAN+rVV10": 2.34, "HSE06-D3(BJ)": 3.15}, "dipole_e_Å": -0.32}]}], "other_sorts_that_were_searched": [{"sort": "scission of its Ru–Et bond", "equation": "RuCpEt(CO)₂ → Ru(C₅H₅)(CO)₂* + Et*", "outcome": "The potential ranked it behind those above, so DFT didn't follow it."}], "rates": {"about": "Rates are by transition-state theory, from each named method's energies on r²SCAN+rVV10's structures, with a value for each temperature. The spread is the range of the methods' logarithms. rev-vdW-DF2 and optB88-vdW are close kin, so their agreement shows little. Gases are ideal, with their translation, rigid rotation, symmetry number and spin. Calculated vibrations are r²SCAN+rVV10's harmonic ones, of the whole molecule and of the surface's light atoms that it engages. A small imaginary one counts as real, and any under 50 cm⁻¹ is raised to that. Estimated vibrations come from a rule of ours, which turns a gas's rigid motions into soft vibrations and is fitted to calculated ones, so their prefactors are only typical ones. On 919 calculated states, most of them outside that fit, it misses the free energy's thermal part by 12% on average (about 13-fold in a rate at 280 °C), and by far more with bulky ligands, so it's shifted to match a like calculated state where there is one. Every site is taken to cover 0.2 nm², to match the calculated one, to ignore its neighbours and to trap each molecule that strikes it while it's empty. Desorption follows from that by detailed balance. “At once” marks a constant over kT/h, about 10¹³ s⁻¹, where this theory fails and no spread is given. A reaction's rate is how fast an unreacted site is converted for good, if that were its only reaction. A product can fall back until its by-product leaves, or until a further step uses it up, which is assumed to take a second. Only the time that a site spends unreacted is counted, so a rate can exceed that step's. The rate includes the wait for a molecule, so it can't exceed the collisions, and methods that all reach that limit may still differ on the barrier. Tunnelling, other conformers and a weakly bound molecule's free gliding are left out, so the spread isn't the whole error. These are single steps on an ideal face, and not rates of growth.", "celsius": [150, 250, 350, 450], "gas_pressure_Pa": 10, "log10_collisions_with_a_site_per_second": [4.2, 4.2, 4.1, 4.1], "the_whole_molecule": {"vibrations": "calculated", "entropy_of_adsorption_J_per_mol_K_at_250_C_and_1_bar": -202, "desorption": {"log10_prefactor_per_second_at_250_C": 18.5, "arrhenius_activation_energy_eV_at_250_C": {"r²SCAN+rVV10": 0.87, "rev-vdW-DF2": 0.7, "optB88-vdW": 0.93, "HSE06-D3(BJ)": 0.92, "ωB97M-V": 0.88}, "log10_rate_constant_per_second": {"r²SCAN+rVV10": [8.2, 10.2, 11.5, 12.4], "rev-vdW-DF2": [10.1, 11.7, 12.8, "at once"], "optB88-vdW": [7.3, 9.5, 10.9, 11.9], "HSE06-D3(BJ)": [7.5, 9.6, 11.0, 12.0], "ωB97M-V": [8.0, 10.0, 11.4, 12.3], "spread": [2.8, 2.2, 1.9, null]}}, "log10_share_of_sites_taken_if_it_did_not_react": {"r²SCAN+rVV10": [-3.9, -6.0, -7.4, -8.3], "rev-vdW-DF2": [-5.9, -7.6, -8.7, -9.5], "optB88-vdW": [-3.1, -5.3, -6.8, -7.8], "HSE06-D3(BJ)": [-3.3, -5.5, -6.9, -7.9], "ωB97M-V": [-3.8, -5.9, -7.3, -8.2], "spread": [2.8, 2.3, 1.9, 1.7]}}, "reactions": [{"equation": "O–H* + RuCpEt(CO)₂ → O–RuEt(CO)₂* + CpH", "vibrations": "calculated", "over_its_transition_state_from_the_bound_molecule": {"log10_prefactor_per_second_at_250_C": 12.7, "arrhenius_activation_energy_eV_at_250_C": {"r²SCAN+rVV10": 1.14, "rev-vdW-DF2": 1.19, "optB88-vdW": 1.03, "HSE06-D3(BJ)": 1.28, "ωB97M-V": 1.51}, "log10_rate_constant_per_second": {"r²SCAN+rVV10": [-0.9, 1.7, 3.5, 4.8], "rev-vdW-DF2": [-1.5, 1.2, 3.1, 4.4], "optB88-vdW": [0.5, 2.8, 4.4, 5.5], "HSE06-D3(BJ)": [-2.6, 0.4, 2.3, 3.8], "ωB97M-V": [-5.3, -1.8, 0.5, 2.2], "spread": [5.8, 4.6, 3.9, 3.3]}}, "log10_reverse_rate_constant_per_second": {"r²SCAN+rVV10": [7.1, 8.4, 9.3, 10.0], "rev-vdW-DF2": [8.1, 9.2, 10.0, 10.6], "optB88-vdW": [7.5, 8.8, 9.6, 10.3], "HSE06-D3(BJ)": [8.4, 9.5, 10.2, 10.8], "ωB97M-V": [4.0, 5.9, 7.3, 8.2], "spread": [4.4, 3.6, 2.9, 2.6]}, "desorption_of_its_by_product": "at once", "log10_chance_that_a_colliding_molecule_reacts_before_it_leaves": {"r²SCAN+rVV10": [-9.0, -8.4, -8.0, -7.7], "rev-vdW-DF2": [-11.6, -10.5, -9.8, -9.2], "optB88-vdW": [-6.9, -6.7, -6.5, -6.4], "HSE06-D3(BJ)": [-10.1, -9.3, -8.7, -8.3], "ωB97M-V": [-13.3, -11.9, -10.9, -10.1], "spread": [6.4, 5.2, 4.4, 3.7]}, "log10_rate_per_site_per_second_if_it_were_the_only_reaction": {"r²SCAN+rVV10": [-4.8, -4.3, -3.9, -3.6], "rev-vdW-DF2": [-7.4, -6.4, -5.6, -5.1], "optB88-vdW": [-2.7, -2.5, -2.4, -2.3], "HSE06-D3(BJ)": [-5.9, -5.1, -4.6, -4.2], "ωB97M-V": [-9.1, -7.7, -6.8, -6.0], "spread": [6.4, 5.2, 4.4, 3.7]}}, {"equation": "O–H* + RuCpEt(CO)₂ → O–Ru(C₅H₅)(CO)₂* + C₂H₆", "vibrations": "calculated and estimated", "over_its_transition_state_from_the_bound_molecule": {"log10_prefactor_per_second_at_250_C": 12.7, "log10_rate_constant_per_second": {"r²SCAN+rVV10": [-7.6, -3.7, -1.0, 0.9], "rev-vdW-DF2": [-6.5, -2.8, -0.3, 1.5], "optB88-vdW": [-5.9, -2.4, 0.1, 1.8], "HSE06-D3(BJ)": [-8.1, -4.1, -1.4, 0.5], "ωB97M-V": [-6.7, -3.0, -0.5, 1.3], "spread": [2.2, 1.7, 1.5, 1.3]}}, "log10_rate_per_site_per_second_if_it_were_the_only_reaction": {"r²SCAN+rVV10": [-11.5, -9.7, -8.4, -7.5], "rev-vdW-DF2": [-12.4, -10.4, -9.0, -8.0], "optB88-vdW": [-9.1, -7.7, -6.7, -6.0], "HSE06-D3(BJ)": [-11.4, -9.6, -8.3, -7.4], "ωB97M-V": [-10.5, -8.9, -7.7, -6.9], "spread": [3.3, 2.7, 2.3, 2.0]}}, {"equation": "RuCpEt(CO)₂ → Ru(C₅H₅)Et(CO)* + CO", "vibrations": "calculated and estimated", "over_its_transition_state_from_the_bound_molecule": {"log10_prefactor_per_second_at_250_C": 12.7, "log10_rate_constant_per_second": {"r²SCAN+rVV10": [-12.6, -7.8, -4.5, -2.1], "rev-vdW-DF2": [-11.6, -6.9, -3.8, -1.5], "optB88-vdW": [-10.3, -5.9, -2.9, -0.8], "HSE06-D3(BJ)": [-12.4, -7.6, -4.3, -2.0], "ωB97M-V": [-10.3, -5.9, -2.9, -0.8], "spread": [2.3, 1.9, 1.6, 1.3]}}, "log10_rate_per_site_per_second_if_it_were_the_only_reaction": {"r²SCAN+rVV10": [-16.6, -13.8, -11.8, -10.4], "rev-vdW-DF2": [-17.5, -14.5, -12.5, -11.0], "optB88-vdW": [-13.4, -11.2, -9.7, -8.6], "HSE06-D3(BJ)": [-15.7, -13.0, -11.2, -9.9], "ωB97M-V": [-14.2, -11.8, -10.2, -9.0], "spread": [4.1, 3.3, 2.8, 2.4]}}]}, "notes_on_the_results": {"doubts": ["One of the face's protons moved to, or well towards, another atom under the bound molecule. The binding includes that, and no barrier to it was searched for.", "D3's coefficients for Ru switch near these structures, by a step of about 0.11 eV for each such atom, so HSE06-D3(BJ)'s values are less sure."]}, "run_times": ["placing of the adsorbate's starts, by geometry alone: 4 s on 4 vCPUs (Intel Xeon).", "relaxations with a learned potential, and not DFT, 2 runs (133 atoms): 2 to 74 s each on one shared H100.", "anneals by molecular dynamics, and relaxations with a learned potential, and not DFT, 4 runs (122 to 133 atoms): 37 to 74 s each on one shared H100.", "search for poses with the learned potential PET-MAD-S 1.6.0 and D3 (133 atoms): 2,193 s on 16 vCPUs (AMD EPYC).", "r²SCAN+rVV10 relaxation, with the learned potential PET-MAD choosing the steps, 15 runs (111 to 133 atoms): 35 to 667 s each on 16 vCPUs (AMD EPYC, Intel Xeon).", "r²SCAN+rVV10 single point, with a search for lower electronic states, 23 runs (111 to 133 atoms): 40 to 677 s each on 16 vCPUs (AMD EPYC, Intel Xeon).", "r²SCAN+rVV10 relaxation of a molecule in the DFT code, with the learned potential PET-MAD choosing the steps, 4 runs (2 to 22 atoms): 19 to 73 s each on 8 vCPUs (AMD EPYC, Intel Xeon).", "r²SCAN+rVV10 single point of a molecule in the DFT code, with a search for lower electronic states, 4 runs (2 to 22 atoms): 20 to 95 s each on 8 vCPUs (AMD EPYC, Intel Xeon).", "search for the step's paths with the learned potential PET-MAD and D3(BJ), 4 runs (133 atoms): 3,782 to 7,645 s each on 32 vCPUs (AMD EPYC, Intel Xeon).", "first guesses at the step's saddles with the learned potential PET-MAD and D3(BJ), 4 runs (133 atoms): 479 to 548 s each on 16 vCPUs (Intel Xeon).", "searches for saddles and their ends with a learned potential, and not DFT, 12 runs (133 atoms): 37 to 574 s each on one shared H100.", "turning groups about their bonds, with no energies, 4 runs: 4 s each on 4 vCPUs (Intel Xeon).", "checks of the proposed structures with the learned potential PET-MAD and D3(BJ), 4 runs (133 atoms): 309 to 559 s each on 8 vCPUs (AMD EPYC, Intel Xeon).", "r²SCAN+rVV10 search for saddles and their ends in the DFT code, with the learned potential PET-MAD choosing the steps, 3 runs (133 atoms): 2,896 to 9,065 s each on 32 vCPUs (Intel Xeon).", "r²SCAN+rVV10 search for saddles and their ends in the DFT code, with the learned potential PET-MAD choosing the steps, 2 runs (133 atoms): 1,478 to 7,938 s each on 16 vCPUs (AMD EPYC, Intel Xeon).", "rev-vdW-DF2 single point of a molecule in the DFT code, with a search for lower electronic states, 4 runs (2 to 22 atoms): 25 to 69 s each on 8 vCPUs (AMD EPYC, Intel Xeon).", "optB88-vdW single point of a molecule in the DFT code, with a search for lower electronic states, 4 runs (2 to 22 atoms): 26 to 156 s each on 8 vCPUs (AMD EPYC, Intel Xeon).", "HSE06-D3(BJ) single point of a molecule in the DFT code, with a search for lower electronic states (22 atoms): 9 s on one H200.", "ωB97M-V single point of a molecule in the DFT code, with a search for lower electronic states (22 atoms): 16 s on one H200.", "HSE06-D3(BJ) single point of a molecule in the DFT code, with a search for lower electronic states, 3 runs (2 to 11 atoms): 31 to 70 s each on 8 vCPUs (AMD EPYC, Intel Xeon).", "ωB97M-V single point of a molecule in the DFT code, with a search for lower electronic states, 3 runs (2 to 11 atoms): 74 to 148 s each on 8 vCPUs (AMD EPYC, Intel Xeon).", "rev-vdW-DF2 single point, with a search for lower electronic states, 3 runs (111 to 133 atoms): 29 to 49 s each on 16 vCPUs (AMD EPYC).", "optB88-vdW single point, with a search for lower electronic states, 3 runs (111 to 133 atoms): 49 to 133 s each on 16 vCPUs (AMD EPYC, Intel Xeon).", "HSE06-D3(BJ) single point, with a search for lower electronic states (111 atoms): 15 s on one H200.", "ωB97M-V single point, with a search for lower electronic states (111 atoms): 27 s on one H200.", "rev-vdW-DF2 single points on 4 structures in the DFT code, with a search for lower electronic states, 2 runs (133 atoms): 180 to 349 s each on 16 vCPUs (AMD EPYC, Intel Xeon).", "optB88-vdW single points on 4 structures in the DFT code, with a search for lower electronic states, 2 runs (133 atoms): 232 to 587 s each on 16 vCPUs (AMD EPYC, Intel Xeon).", "HSE06-D3(BJ) single points on 4 structures in the DFT code, with a search for lower electronic states, 2 runs (133 atoms): 618 to 1,056 s each on 16 vCPUs (AMD EPYC, Intel Xeon).", "ωB97M-V single points on 4 structures in the DFT code, with a search for lower electronic states, 2 runs (133 atoms): 3,702 to 11,442 s each on 16 vCPUs (AMD EPYC, Intel Xeon).", "HSE06-D3(BJ) single point, with a search for lower electronic states, 2 runs (131 to 133 atoms): 532 to 548 s each on 16 vCPUs (Intel Xeon).", "ωB97M-V single point, with a search for lower electronic states, 2 runs (131 to 133 atoms): 560 to 868 s each on 16 vCPUs (AMD EPYC).", "rev-vdW-DF2 single points on 5 structures in the DFT code, with a search for lower electronic states (133 atoms): 218 s on 16 vCPUs (AMD EPYC).", "optB88-vdW single points on 5 structures in the DFT code, with a search for lower electronic states (133 atoms): 224 s on 16 vCPUs (AMD EPYC).", "HSE06-D3(BJ) single points on 5 structures in the DFT code, with a search for lower electronic states (133 atoms): 988 s on 16 vCPUs (AMD EPYC).", "ωB97M-V single points on 5 structures in the DFT code, with a search for lower electronic states (133 atoms): 2,907 s on 16 vCPUs (AMD EPYC).", "r²SCAN+rVV10 force constants by finite differences in the DFT code, 18 runs (111 to 133 atoms): 243 to 1,195 s each on 16 vCPUs (AMD EPYC, Intel Xeon).", "r²SCAN+rVV10 force constants by finite differences in the DFT code, 2 runs (11 to 22 atoms): 679 to 1,392 s each on 8 vCPUs (Intel Xeon)."]}